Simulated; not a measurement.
{"formula": "SrAg3S3", "space_group": "R-3", "property": "band gap", "method": {"name": "HSE06, without phonons or spin–orbit coupling", "program": "dft", "known_error": "In our tests HSE06 closed several narrow gaps, of up to 0.3 eV, and an optical one of 0.75 eV. A zero can also be false where the real crystal has a lower symmetry."}, "notes": ["The calculation keeps the crystal's symmetry, so it could miss a gap that needs orbitals or charges to order, or atoms to pair."], "values": {"band_gap_eV": 0.0}, "structure": {"cell": {"a": 7.285, "c": 21.285}, "sites": [["Ag", "18f", 0.0019, 0.318, 0.1203], ["Sr", "6c", 0, 0, 0.3336], ["S", "18f", 0.0013, 0.3454, 0.9149]], "relaxed_in": "r²SCAN", "starting_structure": "a calculated one from the Alexandria database"}, "ground_state": {"method": "r²SCAN", "program": "dft", "energy_above_hull_meV_per_atom": 101, "band_gap_eV": 0.0, "magnetic_order": "none"}, "run_times": {"this_property": ["HSE06 single point with band energies (14 atoms, 4×4×4 k-mesh, bands at 5 k-points): 39 s on 16 vCPUs (AMD EPYC).", "HSE06 single point (14 atoms, 4×4×4 k-mesh): 20 s on 16 vCPUs (AMD EPYC).", "Together these used 16 vCPU-minutes."]}}